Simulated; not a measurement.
{"molecule": "Mg(NH2)2", "what": "The cross section and rate for the ionisation of diamidomagnesium by electrons, with its polarisability, in the gas", "formula": "H4MgN2", "ligands": {"NH2": "amido"}, "about": "Each species is calculated as one molecule in vacuum, in its lowest form found. Molecules are chosen to fill series, and some have never been made.", "series": ["The ions of M(NH2)2, in the gas", "The ions of Mg(NH2)X, in the gas", "The ions of MgX2, in the gas", "The ions of Mg(EtCp)₂₋ₙ(NH2)ₙ, in the gas", "The ions of MgH₂₋ₙ(NH2)ₙ, in the gas", "The ions of MgMe₂₋ₙ(NH2)ₙ, in the gas", "The ions of MgEt₂₋ₙ(NH2)ₙ, in the gas", "The ions of MgF₂₋ₙ(NH2)ₙ, in the gas", "The ions of MgCl₂₋ₙ(NH2)ₙ, in the gas", "The ions of MgBr₂₋ₙ(NH2)ₙ, in the gas", "The ions of MgI₂₋ₙ(NH2)ₙ, in the gas", "The ions of Mg(NH2)₂₋ₙ(NEtMe)ₙ, in the gas", "The ions of Mg(NH2)₂₋ₙ(OiPr)ₙ, in the gas"], "method": {"structure": "The lowest form found of the neutral, a singlet, from starts that the learned potential OrbMol-v2 proposed. It was relaxed in ωB97X-D3(BJ), in PySCF.", "cross_section": "The binary-encounter-Bethe (BEB) model of Kim and Rudd (Phys. Rev. A 50, 3954), a formula with no fitted constant, on the binding and kinetic energies of Hartree–Fock orbitals from PySCF 2.15.1. Those are in def2-TZVP. The level with the largest share (100%) of the orbital that ωB97X-D3(BJ)'s ion lacks is moved to ωB97M-V's vertical ionisation energy, as is any that lies above that, and the others keep Hartree–Fock's energies, which are often too deep. The rates depend strongly on those levels, so they're rougher than the peak. It's the total over all the ions that a collision gives, but leaves out excitation followed by autoionisation. Orbitals of like energies are listed together. Atoms beyond Ne have that basis uncontracted, and SBKJC core potentials, after Huo and Kim (Chem. Phys. Lett. 319, 576). Ionisation from those cores is left out.", "on_G₀W₀'s_levels": "The same sum, on ωB97X-D3(BJ)'s orbitals in that basis, with their binding energies from PySCF's G₀W₀ (density-fitted, by analytic continuation), and with no level moved. Each estimates a band of the photoelectron spectrum, without spin–orbit coupling, though beyond about 20 eV a real band often breaks up into satellites. Levels that DFT puts deeper than 40 eV only keep DFT's energies, and are marked so. A level's make-up is Löwdin's, in the free atoms' orbitals.", "dipole_and_polarisability": "ωB97M-V without its VV10 term, in PySCF, with all electrons in x2c-TZVPPall and diffuse functions. The polarisability is the electronic part alone, from the dipole in small static fields."}, "checks_against_measurements": ["On 13 measured peak cross sections of main-group molecules (etchants, CO2 and halides of Si, Ga, Ge and Sn), BEB on Hartree–Fock's levels is off by a mean of 1.54 Å² (20.6%), and it misses the limits that were set beforehand (20% in values, 50% in their differences, and 85% of those with the right sign). Its mean signed error is -9.8%, and its largest is 3.71 Å². Its differences between related molecules are 38% off, and 10 of the 11 that are clearly not zero have the right sign. On those 13, BEB on G₀W₀'s levels is off by 22.7%, and misses the limits too. On 7 more (alcohols, oxides of nitrogen and C2H2), which are too few to judge, the two are off by 12.5% and 20.6%, or 16.1% and 19.5% with a rough value for SiMe4.", "The rates, and the cross sections away from the peak, aren't checked.", "On 240 measured photoelectron bands up to 20 eV, of 50 small closed-shell molecules with no metal (matched in order), G₀W₀ is off by a mean of 0.24 eV (1.6%) and at most 1.0 eV, which passes the limit of 3% that was set beforehand. On 58 measured first bands of closed shells, many with heavy atoms, G₀W₀ is off by a mean of 0.15 eV (1.3%) and at most 0.5 eV, which passes the limit of 3% that was set beforehand. Radicals' aren't checked.", "On 16 measured polarisabilities (of hydrides, halides, three metallocenes and OsO4), ωB97M-V is off by a mean of 0.31 Å³ (3.6%), which passes the limit of 6% that was set beforehand, as do its trends. It had no case like this one, so this counts as unchecked."], "vertical_ionisation_energy_eV": {"ωB97M-V": 8.79, "PBE0-D3(BJ)": 8.24, "r²SCAN-D4": 7.96, "B2GP-PLYP-D3(BJ)": 8.63, "CCSD(T)": 8.9}, "Hartree–Fock_orbitals_[binding_eV,kinetic_eV,electrons]": [[9.5, 36.7, 4, "moved to the ionisation energy"], [12.8, 38.7, 2], [13.7, 34.6, 2], [16.0, 34.2, 4], [28.6, 48.7, 4], [421.3, 601.9, 4]], "BEB_cross_section_Å²": {"10 eV": 0.404, "12 eV": 1.07, "15 eV": 2.14, "20 eV": 4.04, "30 eV": 6.44, "50 eV": 8.27, "70 eV": 8.54, "100 eV": 8.17, "200 eV": 6.35, "500 eV": 3.67, "1000 eV": 2.21}, "its_peak": {"eV": 68, "Å²": 8.54}, "BEB_rate_coefficient_for_Maxwellian_electrons_m³_per_s": {"kT = 2 eV": {"value": 5.1e-16, "with_the_methods'_highest_and_lowest_ionisation_energies": [4.7e-16, 8.7e-16]}, "kT = 3 eV": {"value": 3.1e-15, "with_the_methods'_highest_and_lowest_ionisation_energies": [3e-15, 4.6e-15]}, "kT = 5 eV": {"value": 1.6e-14, "with_the_methods'_highest_and_lowest_ionisation_energies": [1.6e-14, 2.1e-14]}, "kT = 10 eV": {"value": 7e-14, "with_the_methods'_highest_and_lowest_ionisation_energies": [6.8e-14, 8.2e-14]}}, "on_G₀W₀'s_levels": {"G₀W₀_levels_[binding_eV,kinetic_eV,electrons,make-up]": [[8.9, 37.4, 4, "98% N 2p"], [12.0, 40.0, 2, "84% N 2p"], [12.9, 34.6, 2, "75% N 2p"], [15.3, 35.0, 4, "65% N 2p, 34% H 1s"], [25.0, 49.5, 4, "63% N 2s, 32% H 1s"], [390.1, 601.5, 4, "100% N 1s", "DFT's"]], "BEB_cross_section_Å²": {"10 eV": 0.361, "12 eV": 1.01, "15 eV": 2.21, "20 eV": 4.26, "30 eV": 6.8, "50 eV": 8.7, "70 eV": 8.98, "100 eV": 8.58, "200 eV": 6.66, "500 eV": 3.84, "1000 eV": 2.31}, "its_peak": {"eV": 68, "Å²": 8.98}, "BEB_rate_coefficient_for_Maxwellian_electrons_m³_per_s": {"kT = 2 eV": 5e-16, "kT = 3 eV": 3.2e-15, "kT = 5 eV": 1.7e-14, "kT = 10 eV": 7.3e-14}, "agreement": "Its first level, at 8.87 eV, is 1% above ωB97M-V's vertical ionisation energy. Its peak is 5% above that on Hartree–Fock's levels, and its rate at kT = 3 eV is 1% above theirs."}, "in_ωB97M-V": {"dipole_moment_D": 0.01, "mean_polarisability_Å³": 6.69}, "atoms_in_ωB97X-D3(BJ)_Å": "Mg 0.000 0.000 0.000; N 1.661 -0.810 0.399; H 2.541 -0.335 0.538; H 1.835 -1.798 0.515; N -1.661 0.811 -0.399; H -2.030 0.999 -1.320; H -2.346 1.135 0.267", "run_times": ["ωB97X-D3(BJ) relaxations of a neutral species, with its vibrations, and its single points in four functionals and with spin–orbit coupling, and its ions at that structure, its Hartree–Fock orbitals and its dipole in small fields, in PySCF (7 atoms): 102 s on 4 vCPUs (AMD EPYC).", "ωB97X-D3(BJ) single points of a neutral and its cation, with the neutral's Hartree–Fock orbitals and G0W0 levels, in PySCF (7 atoms): 13 s on 4 vCPUs (AMD EPYC)."]}